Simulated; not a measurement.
{"formula": "Ba2MgZn3Ge4", "space_group": "P-4m2", "property": "Bader charges", "method": {"name": "r²SCAN, with Bader's analysis of the density", "program": "our DFT code", "known_error": "In our tests on over 100 crystals, our DFT code's and VASP's mean charges of an element differed by 0.01 e in the median, and by about 0.3 e at most, in perchlorates, where our DFT code's match a calculation with all the electrons."}, "notes": ["Sites are numbered by element in the order of the structure's list, and are given only where an element's atoms differ by 0.05 e or more.", "A Bader charge is not an oxidation state: in a salt it's usually smaller, and in an alloy it also counts how the atoms share the space.", "Our own script averages the atoms' charges, and gives any maximum of the density on a bond between two like atoms of a non-metal or metalloid to those atoms.", "Electrons between the atoms, as in an electride, count as an atom's unless the density has a maximum there."], "structure": {"cell": {"a": 4.518, "c": 10.925}, "sites": [["Ba", "2g", 0, 0.5, 0.2549], ["Mg", "1a", 0, 0, 0], ["Zn", "1b", 0.5, 0.5, 0], ["Zn", "2g", 0, 0.5, 0.6274], ["Ge", "1c", 0.5, 0.5, 0.5], ["Ge", "1d", 0, 0, 0.5], ["Ge", "2g", 0, 0.5, 0.863]], "relaxed_in": "r²SCAN", "starting_structure": "a calculated one from the Alexandria database"}, "values": {"mean_charges_e": {"Ba": 1.23, "Mg": 1.53, "Zn": 0.05, "Ge": -1.03}, "charges_of_unlike_sites_e": {"Ge1": -0.55, "Ge2": -0.55, "Ge3": -1.52}, "mean_basin_volumes_Å3": {"Ba": 26.0, "Mg": 7.0, "Zn": 17.6, "Ge": 27.8}}, "ground_state": {"method": "r²SCAN", "program": "our DFT code", "energy_above_hull_meV_per_atom": 8, "magnetic_order": "none"}, "run_times": {"this_property": ["Our DFT code, r²SCAN single point with Bader charges (10 atoms, 384 k-points): 44 s on 4 vCPUs (AMD EPYC)."]}}